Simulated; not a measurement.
{"title": "The residual resistivity of CoSi2 (fluorite) with F on sites of Co, 5.8 for each 100 of all its sites, which is 17% of its Co sites", "composition, at.%": {"Co": 27.5, "Si": 66.7, "F": 5.8}, "the perfect crystal": "CoSi2 (fluorite), Fm-3m (225)", "series": ["The residual resistivity of CoSi2 (fluorite) with F on sites of Co", "The residual resistivity of CoSi2 (fluorite) with defects, about 6 for each 100 of all the crystal's sites", "The residual resistivity of silicides with F on sites of the other element, about 6 for each 100 of all the crystal's sites"], "method": "The Kubo–Greenwood formula, summed by our own script on the levels and velocities of plane-wave PAW DFT in VASP 6.6.1, in r²SCAN, PBEsol and LDA, all on structures that PBEsol relaxed at 520 eV on 2×2×2 k-points. Each method has one self-consistent run on each cell, on 8 other inequivalent k-points, at 400 eV, with a Gaussian smearing of 0.1 eV and the PBE PAW datasets F, Si and Co. These cells have no spin, since PBEsol, begun with parallel moments, had kept none over 0.15 μB by the end of its relaxation, though its iterations can lose weak ones. A periodic cell conducts perfectly by itself, so each one's conductivity, as a mean over directions, was summed with an added scattering rate η of 0.1 to 0.5 eV (a Lorentzian's half width), and fitted to 1/(ρ + aη) + cη. The result is the cells' mean ρ, and the extrapolation is our own. The atoms are at rest, so it leaves out phonons, as well as grain boundaries, surfaces, spin–orbit coupling and localisation beyond the cell.", "structures found by": "Three supercells of different shapes each had 69 Co and 138 Si sites. In each, 12 random Co atoms were replaced by F. Each cell was shaken and relaxed on the learned potential PET-MAD, and PBEsol then relaxed its atoms and its cell. The disorder is frozen in, and wasn't annealed. We didn't calculate whether the crystal would hold so much, or would hold it in this form, so a real film may instead have other defects, clusters or a second phase.", "our tests": "We compared about 680 of our results with about 3 defects for each 100 sites, in PBEsol, with the dilute limit by another method and program, which they needn't match exactly. In hosts with ample carriers, about 530 defects with no spin gave a median of 0.99 times that limit, with four fifths between 0.78 and 1.22 times, and all between 0.3 and 2.5. Another 70 weak scatterers, whose limit is under 5 µΩ·cm, gave 0.8 to 2.3 times, and 34 that were run with spin 0.2 to 1.9. In semimetals and other hosts with few carriers, 46 gave 0.1 to 3.3 times. That leaves out the cases that we call unresolved and ten whose guests lay in another place, and no larger amount was compared. The functionals share these errors, so their spread is no bound on them.", "lab check": "This method narrowly passed its lab check on crystals. r²SCAN (or PBEsol, for three with moments) was off by a factor of 1.32 on average, where our limit for passing is 1.35, against the measured residual resistivities of 21 crystals with 2 to 26% of vacancies or solutes. It gave 0.6 to 1.3 times the measured value, but 3.5 times for one nitride whose perfect crystal is unstable. It put in the right order all ten pairs that differ only in amount, and whose measured values differ by over 20%. None had interstitials or exchanged atoms, and none was of NiAl, TiN, Ru, Mo, Rh or Ir.", "doubts": ["Some of these results are doubtful; see the notes after them."], "results": {"r²SCAN": {"the residual resistivity, in µΩ·cm": 192, "the same from each cell alone, µΩ·cm": [185, 212, 179], "the same from η of 0.2 to 0.6 eV, µΩ·cm": 194, "the same for the perfect crystal, which should give zero, µΩ·cm": 0.3, "states at the Fermi level, per eV and atom": 0.21, "the perfect crystal's states there": 0.31}, "PBEsol": {"the residual resistivity, in µΩ·cm": 177, "the same from each cell alone, µΩ·cm": [166, 199, 166], "the same from η of 0.2 to 0.6 eV, µΩ·cm": 180, "the same for the perfect crystal, which should give zero, µΩ·cm": 0.4, "states at the Fermi level, per eV and atom": 0.23, "the perfect crystal's states there": 0.34}, "LDA": {"the residual resistivity, in µΩ·cm": 175, "the same from each cell alone, µΩ·cm": [163, 197, 164], "the same from η of 0.2 to 0.6 eV, µΩ·cm": 178, "the same for the perfect crystal, which should give zero, µΩ·cm": 0.4, "states at the Fermi level, per eV and atom": 0.23, "the perfect crystal's states there": 0.34}}, "the methods' range, as % of their mean": 9, "the resistivity over the number of defects for each 100 of all the sites, µΩ·cm": {"r²SCAN": 33, "PBEsol": 31, "LDA": 30}, "each element's rough share of the states at the Fermi level within the atoms' spheres, in r²SCAN, %": {"Co": 69, "Si": 29, "F": 2}, "the relaxed cells, in PBEsol": {"density, g/cm³": 4.67, "the perfect crystal's density, g/cm³": 5.09, "swelling over the perfect crystal with as many sites, % by volume (unsure by 0.5 points or more)": 2.3, "the largest principal strain of any cell against the perfect crystal, at equal volumes, % (unsure by up to 2 points)": 0.8, "rms move of the atoms from their sites, Å": 0.31, "shortest and typical distance from an atom of the first element to the nearest of the second, Å": {"F–F": [3.81, 4.57], "F–Co": [2.78, 2.86], "F–Si": [1.67, 1.82], "Co–Co": [3.58, 3.72], "Co–Si": [2.17, 2.23], "Si–Si": [2.36, 2.52]}}, "the first cell": {"vectors, Å": [[5.348, -7.992, 8.07], [-10.671, -7.999, -2.714], [8.013, -8.032, -10.794]], "atoms, Å": [["F", -2.62, -3.47, -0.74], ["F", 2.96, -17.13, -7.76], ["F", 3.24, -21.39, -3.62], ["F", 4.39, -8.3, -7.69], ["F", 0.03, -16.7, -4.67], ["F", -6.09, -12.67, -8.14], ["F", -2.29, -12.7, -6.11], ["F", 5.25, -8.77, -3.36], ["F", 6.18, -11.4, -0.03], ["F", -3.57, -9.98, -2.9], ["F", 0.75, -11.33, -0.18], ["F", -2.03, -7.14, 0.08], ["Si", 1.35, -14.79, -9.42], ["Si", 4.02, -12.11, -6.77], ["Si", 3.89, -12.14, -9.39], ["Si", 6.7, -9.38, -6.72], ["Si", 6.47, -9.41, -9.51], ["Si", -1.36, -14.7, -9.33], ["Si", 1.35, -17.28, -6.79], ["Si", 4.07, -14.67, -4.0], ["Si", 4.09, -14.63, -6.68], ["Si", 6.67, -12.01, -4.11], ["Si", 6.69, -12.06, -6.77], ["Si", -1.45, -17.28, -6.88], ["Si", -1.42, -17.29, -9.47], ["Si", 1.43, -14.81, -6.73], ["Si", 4.07, -17.29, -3.97], ["Si", 6.71, -14.74, -1.34], ["Si", 6.73, -14.69, -4.04], ["Si", 9.37, -11.97, -1.42], ["Si", 9.36, -11.96, -4.07], ["Si", 1.51, -17.46, -3.85], ["Si", 6.69, -17.4, -1.38], ["Si", 4.05, -6.71, -6.73], ["Si", 9.32, -14.61, -1.55], ["Si", 1.55, -20.1, -1.57], ["Si", 1.22, -19.89, -4.15], ["Si", 4.04, -17.34, -1.38], ["Si", -1.28, -12.08, -9.43], ["Si", 1.33, -9.36, -6.75], ["Si", -1.23, -14.95, -6.61], ["Si", 1.37, -11.96, -4.1], ["Si", 1.39, -12.07, -6.73], ["Si", 3.84, -9.54, -4.18], ["Si", 3.78, -9.57, -6.62], ["Si", -4.27, -14.45, -6.73], ["Si", -4.15, -14.49, -9.62], ["Si", -1.07, -11.83, -6.98], ["Si", 1.43, -14.51, -3.9], ["Si", 3.97, -12.1, -1.4], ["Si", 4.05, -12.07, -4.07], ["Si", 6.56, -9.21, -1.31], ["Si", 6.75, -9.47, -4.23], ["Si", -1.49, -14.5, -4.12], ["Si", 1.32, -17.33, -1.34], ["Si", 4.04, -14.73, 1.32], ["Si", 4.07, -14.73, -1.36], ["Si", 6.83, -12.18, 1.51], ["Si", 6.91, -12.2, -1.53], ["Si", -1.34, -17.26, -1.33], ["Si", -1.5, -17.46, -3.88], ["Si", 1.32, -14.68, -1.32], ["Si", 6.72, -14.73, 1.31], ["Si", -6.91, -11.81, -6.59], ["Si", 9.17, -11.82, 1.2], ["Si", -3.99, -9.37, -6.85], ["Si", -4.04, -12.04, -6.87], ["Si", -1.24, -9.28, -4.17], ["Si", -1.36, -9.35, -6.8], ["Si", 1.28, -6.68, -4.0], ["Si", -1.5, -11.83, -3.88], ["Si", 1.52, -9.18, -1.49], ["Si", 1.31, -9.32, -4.04], ["Si", 3.99, -6.62, -1.25], ["Si", 3.96, -6.68, -3.91], ["Si", -3.96, -12.12, -4.08], ["Si", -1.35, -14.63, -1.35], ["Si", 1.47, -12.12, 1.47], ["Si", 1.49, -12.2, -1.55], ["Si", 4.06, -9.36, 1.41], ["Si", 4.13, -9.57, -1.04], ["Si", -3.99, -14.6, -1.3], ["Si", -4.13, -14.65, -4.23], ["Si", -1.56, -11.84, -1.46], ["Si", 1.36, -14.7, 1.31], ["Si", 3.99, -12.01, 4.03], ["Si", 3.95, -12.06, 1.4], ["Si", 6.62, -9.27, 4.07], ["Si", 6.69, -9.13, 1.44], ["Si", -1.33, -14.65, 1.33], ["Si", 1.25, -3.98, -4.0], ["Si", -6.73, -9.36, -4.11], ["Si", -1.35, -17.29, 1.31], ["Si", -4.02, -6.66, -4.12], ["Si", -4.26, -9.16, -4.33], ["Si", -1.2, -6.57, -1.46], ["Si", -1.33, -6.71, -4.12], ["Si", 1.4, -3.93, -1.34], ["Si", -4.06, -12.05, -1.25], ["Si", -1.03, -9.5, 1.3], ["Si", -1.35, -9.47, -1.12], ["Si", 1.43, -6.61, 1.36], ["Si", 1.35, -6.63, -1.29], ["Si", -6.66, -11.91, -1.34], ["Si", -6.68, -11.98, -4.0], ["Si", -3.89, -9.12, -1.23], ["Si", -1.36, -12.03, 1.45], ["Si", 1.37, -9.31, 4.06], ["Si", 1.44, -9.23, 1.49], ["Si", 3.99, -6.6, 4.08], ["Si", 4.01, -6.59, 1.38], ["Si", -4.0, -11.91, 1.37], ["Si", -1.35, -14.6, 3.94], ["Si", -4.15, -4.19, -1.47], ["Si", 1.38, -12.01, 4.05], ["Si", 4.08, -9.19, 6.66], ["Si", 4.0, -9.28, 4.04], ["Si", -4.04, -14.64, 3.98], ["Si", -3.99, -14.59, 1.32], ["Si", -1.28, -11.97, 4.02], ["Si", -9.36, -9.28, -4.03], ["Si", -6.72, -6.64, -1.39], ["Si", -6.72, -9.25, -1.4], ["Si", 3.83, -14.85, -9.24], ["Si", -4.12, -6.7, -1.53], ["Si", 6.77, -12.07, -9.34], ["Si", -1.14, -4.14, -1.51], ["Si", -9.37, -9.33, -1.38], ["Si", -3.78, -9.24, 1.25], ["Si", 6.72, -14.68, -6.69], ["Si", -1.11, -6.51, 1.53], ["Si", 9.35, -11.95, -6.75], ["Si", 1.37, -3.93, 1.39], ["Si", 1.2, -17.34, -9.66], ["Si", -3.97, -11.97, 3.97], ["Si", 6.69, -17.38, -4.05], ["Si", -1.22, -9.3, 4.08], ["Si", 9.35, -14.63, -4.09], ["Si", 1.38, -6.61, 4.06], ["Si", 1.36, -19.94, -6.82], ["Si", -6.64, -11.9, 1.33], ["Si", 4.27, -17.53, -6.54], ["Si", 6.7, -20.08, -4.06], ["Si", 4.05, -9.68, -9.75], ["Si", 9.27, -17.28, -4.14], ["Si", 11.74, -14.84, -1.28], ["Si", 12.02, -14.61, -4.08], ["Si", 4.16, -19.87, -4.26], ["Si", -1.23, -14.81, -12.37], ["Si", 1.33, -12.13, -9.44], ["Co", -0.13, -15.93, -10.81], ["Co", 2.73, -13.5, -10.78], ["Co", 0.02, -18.52, -8.11], ["Co", 5.34, -13.4, -8.16], ["Co", 7.93, -10.6, -8.11], ["Co", 2.66, -18.62, -5.35], ["Co", 5.36, -16.01, -5.4], ["Co", 8.03, -13.31, -5.4], ["Co", 5.35, -18.78, -2.71], ["Co", 8.04, -16.05, -2.69], ["Co", 10.73, -13.26, -2.74], ["Co", -2.97, -15.78, -8.12], ["Co", 0.05, -13.52, -7.99], ["Co", 2.65, -10.75, -8.11], ["Co", 2.67, -13.4, -5.38], ["Co", 5.32, -10.71, -5.5], ["Co", -0.01, -18.71, -2.64], ["Co", 2.65, -15.97, -2.7], ["Co", 5.4, -13.32, -2.67], ["Co", 7.94, -10.55, -2.68], ["Co", 5.39, -16.05, -0.02], ["Co", 8.18, -13.42, -0.01], ["Co", -2.69, -10.73, -8.18], ["Co", 0.01, -10.69, -5.4], ["Co", 2.72, -7.97, -5.29], ["Co", -2.7, -15.93, -2.79], ["Co", -0.09, -13.26, -2.76], ["Co", 2.72, -10.67, -2.65], ["Co", -0.01, -15.98, -0.03], ["Co", 2.74, -13.39, -0.02], ["Co", 5.36, -13.34, 2.65], ["Co", 7.9, -10.58, 2.67], ["Co", -5.28, -10.79, -5.48], ["Co", -2.67, -8.08, -5.42], ["Co", -5.3, -13.27, -2.7], ["Co", -0.1, -8.12, -2.57], ["Co", 2.66, -5.34, -2.69], ["Co", -2.61, -13.24, 0.02], ["Co", 2.71, -8.06, 0.01], ["Co", -2.69, -15.98, 2.66], ["Co", 0.05, -13.31, 2.63], ["Co", 2.68, -10.68, 2.69], ["Co", 5.3, -7.92, 2.71], ["Co", 5.3, -10.63, 5.41], ["Co", -8.0, -10.62, -2.7], ["Co", -5.46, -7.94, -2.81], ["Co", -2.64, -5.47, -2.73], ["Co", -5.24, -10.48, -0.03], ["Co", 0.07, -5.24, 0.02], ["Co", -5.33, -13.25, 2.67], ["Co", -2.57, -10.55, 2.66], ["Co", 0.03, -7.96, 2.7], ["Co", 2.7, -5.24, 2.72], ["Co", -2.63, -13.29, 5.28], ["Co", 0.06, -10.69, 5.42], ["Co", 2.67, -7.99, 5.42], ["Co", 7.89, -8.02, -10.71]]}, "notes_on_the_results": {"doubts": ["In the relaxation up to 12 of a cell's atoms on sites moved by over 0.6 Å, so many of its defects may have changed their form, and the name says only how they began.", "A relaxation stopped early, with forces of up to 0.37 eV/Å and pressures of up to 0.2 GPa."]}, "run_times": ["relaxations with the learned potential PET-MAD, and not DFT, 4 runs (207 atoms): 48 to 159 s each on 4 vCPUs (AMD EPYC).", "PBEsol test for moments, in VASP, 4 runs (207 atoms): 1,607 to 2,321 s each on 32 vCPUs (AMD EPYC).", "PBEsol relaxation, in VASP, 11 runs (207 atoms): 954 to 7,949 s each on 32 vCPUs (AMD EPYC, Intel Xeon).", "r²SCAN single point with optical matrix elements, in VASP, 6 runs (207 atoms): 1,421 to 4,173 s each on 32 vCPUs (AMD EPYC, Intel Xeon).", "PBEsol single point with optical matrix elements, in VASP, 6 runs (207 atoms): 939 to 2,289 s each on 32 vCPUs (AMD EPYC, Intel Xeon).", "LDA single point with optical matrix elements, in VASP, 6 runs (207 atoms): 1,043 to 2,234 s each on 32 vCPUs (AMD EPYC, Intel Xeon)."]}